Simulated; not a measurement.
{"formula": "RbAgCeBr6", "space_group": "P-31c", "property": "band gap", "method": {"name": "HSE06, without phonons or spin–orbit coupling, but for the values that name the coupling", "program": "dft", "known_error": "In our three tests on gaps that end in an empty f level, HSE06 without spin–orbit coupling lay 0 to 1.1 eV above the measured optical gap."}, "notes": ["Coordinates of k are in the reciprocal axes of the conventional cell.", "The remaining notes are on the crystal's structure and ground state.", "r²SCAN leaves the 4f electron of trivalent Ce at the Fermi level, which can make an insulator a metal. A partly filled 4f shell has several states in r²SCAN, and a calculation can end in one that is up to 0.1 eV per atom above the lowest."], "caution": "The crystal's structure or ground state is in some doubt; see the notes after the results.", "values": {"band_gap_eV": 1.86, "gap_type": "direct", "valence_top_at": "Γ", "conduction_bottom_at": "Γ", "least_direct_gap_eV": 1.86, "band_gap_with_spin_orbit_eV": 1.76}, "structure": {"cell": {"a": 7.162, "c": 15.08}, "sites": [["Rb", "2b", 0, 0, 0], ["Ag", "2c", "1/3", "2/3", 0.25], ["Ce", "2d", "2/3", "1/3", 0.25], ["Br", "12i", 0.0054, 0.366, 0.6406]], "relaxed_in": "r²SCAN+rVV10", "starting_structure": "a calculated one from the Alexandria database"}, "ground_state": {"method": "r²SCAN+rVV10", "program": "dft", "energy_above_hull_meV_per_atom": 44, "band_gap_eV": 0.71, "magnetic_order": "none"}, "notes_on_the_results": {"notes": ["The valence bands are as high at a point near k = (0.66, −0.32, 0.35), to within 0.01 eV.", "The gap with spin–orbit coupling is HSE06's, less the 0.10 eV that the coupling takes from the gap in r²SCAN on this structure.", "The remaining notes are on the crystal's structure and ground state.", "Its Ce comes out tetravalent, with no moment, which is doubtful in a compound without N, O, F or Cl: in our tests Ce was trivalent in all 30 such compounds that had a gap and a measured structure, though most of their formulas ask for that. So the real crystal, if it exists, may have moments on Ce, and then a narrower gap or none, whatever the method's usual error."]}, "run_times": {"this_property": ["HSE06 single point with band energies (18 atoms, 32 k-points, bands at 1 k-point): 1.8 min on 32 vCPUs (Intel Xeon).", "r²SCAN single point, 2 runs (18 atoms): 28 s (32 k-points) and 35 s (75 k-points) on 4 vCPUs (Intel Xeon).", "r²SCAN single point with band energies, 3 runs (18 atoms, 48 k-points): from 6 s (bands at 16 k-points) to 32 s (bands at 42 k-points) on 16 vCPUs, summing to 58 s.", "r²SCAN+SOC single point with band energies (18 atoms, 32 k-points, with a search for the band edges over many further k-points): 31 s on 16 vCPUs (Intel Xeon).", "Together these used 85 vCPU-minutes.", "Of these, the runs added for a study of the band edges with spin–orbit coupling (methods run: r²SCAN, r²SCAN+SOC) used 28 vCPU-minutes.", "A calculation may also rest on runs that weren't added for it."]}}